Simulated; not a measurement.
{"formula": "Ba4Ti3O10", "space_group": "Fmm2", "property": "band gap", "method": {"name": "HSE06, without phonons or spin–orbit coupling, but for the values that name the coupling", "program": "dft", "known_error": "In our tests on 25 oxides of early transition metals to which it gave 2 to 4 eV, HSE06 missed the measured gap, mostly an edge of absorption, by 0.4 eV on average, and was usually too wide."}, "notes": ["HSE06's band edges were sought on its k-mesh, at points where the ground state's bands lie at or near their edges, and where its own levels pointed to a narrower gap. So a place that symmetry doesn't fix is usually taken from those bands, and is only rough.", "Coordinates of k are in the reciprocal axes of the conventional cell."], "structure": {"cell": {"a": 5.702, "b": 29.161, "c": 5.723}, "sites": [["Ba", "8c", 0, 0.0677, 0], ["Ba", "8c", 0, 0.2015, 0.0015], ["Ti", "4a", 0, 0, 0.4856], ["Ti", "8c", 0, 0.1374, 0.4878], ["O", "8c", 0, 0.068, 0.5159], ["O", "8c", 0, 0.2036, 0.5151], ["O", "8d", 0.244, 0, 0.2691], ["O", "16e", 0.2446, 0.1369, 0.2669]], "relaxed_in": "r²SCAN", "starting_structure": "a calculated one from the Materials Project"}, "values": {"band_gap_eV": 3.84, "gap_type": "indirect", "valence_top_at": "zone-boundary point k = (1, 0, 0)", "conduction_bottom_at": "zone-boundary point k = (0, 1, 0)", "least_direct_gap_eV": 4.08, "least_direct_gap_at": "near k = (0.07, 1, 0)", "band_gap_with_spin_orbit_eV": 3.84}, "ground_state": {"method": "r²SCAN", "program": "dft", "energy_above_hull_meV_per_atom": 3, "band_gap_eV": 2.73, "magnetic_order": "none"}, "notes_on_the_results": {"notes": ["Spin–orbit coupling doesn't change the gap in r²SCAN on this structure, and so is taken not to change HSE06's."]}, "run_times": {"this_property": ["HSE06 single point with band energies (17 atoms, 49 k-points, bands at 4 k-points): 81 s on 16 vCPUs (AMD EPYC).", "r²SCAN+SOC single point with band energies (17 atoms, 40 k-points, with a search for the band edges): 3.2 min on 16 vCPUs (AMD EPYC).", "Together these used 73 vCPU-minutes.", "Of these, the runs added for a study of the band edges with spin–orbit coupling used 51 vCPU-minutes."]}}